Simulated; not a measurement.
{"formula": "Ta3W6Mo", "space_group": "P2_1/m", "property": "relaxed structure and formation energy", "method": {"name": "r²SCAN", "program": "dft", "known_error": "On alloys and other crystals with few anions or none in our tests, it missed measured formation enthalpies by 0.05 eV per atom and volumes by 1.5% on average. Its competing phases and elements may have used any of our builds. Put on one zero, their energies agreed within 0.13 meV per atom in nine of ten, but about one magnetic run in fifty ended in another state."}, "notes": ["A learned potential took the relaxation's first steps, and DFT finished it. No distortion of lower symmetry was looked for, except any that an order of spins or orbitals brings, so the crystal may be unstable against one.", "The values with spin–orbit coupling rest on a further run, with no atom moved. All the others leave it out.", "The hull is built from a list of measured and predicted phases of these elements, in the same method. Most of those were relaxed by a learned potential and then loosely by DFT, which in a few left the potential's cell as it was.", "In our tests the cohesive energies of 22 transition metals missed by 0.4 eV per atom on average, and a compound carries its elements' errors in proportion.", "The states at the Fermi level are averaged over about 0.1 eV.", "A label such as Ta1 counts that element's sites, in the structure's order.", "The formation energy is relative to bcc Ta, bcc W and bcc Mo.", "Our list of phases has no other structure of this formula, so none was compared."], "structure": {"cell": {"a": 7.845, "b": 4.526, "c": 9.59, "beta": 105.68}, "sites": [["Ta", "2e", 0.0498, 0.25, 0.4001], ["Ta", "2e", 0.2506, 0.25, 1], ["Ta", "2e", 0.8501, 0.25, 0.7999], ["W", "2e", 0.155, 0.25, 0.6989], ["W", "2e", 0.3556, 0.25, 0.3033], ["W", "2e", 0.5473, 0.25, 0.8983], ["W", "2e", 0.6493, 0.25, 0.2003], ["W", "2e", 0.7446, 0.25, 0.4983], ["W", "2e", 0.9477, 0.25, 0.1014], ["Mo", "2e", 0.4502, 0.25, 0.5997]], "relaxed_in": "r²SCAN", "before_relaxation": {"source": "a calculated one from the Alexandria database", "space_group": "P2_1/m", "cell": {"a": 7.875, "b": 4.544, "c": 9.655, "beta": 105.79}, "sites": [["Ta", "2e", 0.05, 0.25, 0.4001], ["Ta", "2e", 0.2507, 0.25, 1], ["Ta", "2e", 0.8497, 0.25, 0.7997], ["W", "2e", 0.1546, 0.25, 0.699], ["W", "2e", 0.3552, 0.25, 0.3032], ["W", "2e", 0.5474, 0.25, 0.8984], ["W", "2e", 0.6493, 0.25, 0.2005], ["W", "2e", 0.745, 0.25, 0.4983], ["W", "2e", 0.9479, 0.25, 0.1014], ["Mo", "2e", 0.4503, 0.25, 0.5995]]}}, "values": {"formation_energy_eV_per_atom": -0.099, "energy_above_hull_meV_per_atom": 25, "cohesive_energy_eV_per_atom": 7.83, "band_gap_eV": 0.0, "states_at_fermi_level_per_eV_per_atom": 0.39, "unenhanced_sommerfeld_coefficient_mJ_per_K2_per_mol_of_atoms": 0.92, "density_g_per_cm3": 17.65, "volume_Å3_per_atom": 16.39, "magnetic_order": "none", "formation_energy_with_spin_orbit_eV_per_atom": -0.097, "band_gap_with_spin_orbit_eV": 0.0, "states_at_fermi_level_with_spin_orbit_per_eV_per_atom": 0.39, "dimensions_of_bonding": 3, "is_polar": false, "nearest_neighbours_Å": {"W–Mo": 2.73, "W–W": 2.74, "Ta–W": 2.76}, "neighbours": {"Ta1": "9 W (8 at 2.76 to 2.80 and 1 at 3.21 Å), 4 Ta at 3.20 Å and 1 Mo at 3.21 Å", "Ta2": "11 W (8 at 2.76 to 2.80 and 3 at 3.20 Å) and 3 Ta (2 at 3.20 and 1 at 3.21 Å)", "Ta3": "8 W (5 at 2.78, 2 at 2.80 and 1 at 2.81 Å), 5 Ta (4 at 3.20 and 1 at 3.21 Å) and 1 Mo at 3.20 Å", "W1": "1 Mo at 2.73 Å, 8 W (2 at 2.76 and 6 at 3.15 to 3.27 Å) and 5 Ta at 2.76 to 2.81 Å", "W2 and W5": "3 Mo at 2.74 to 2.75 Å, 7 W (1 at 2.74 to 2.75 and 6 at 3.12 to 3.27 Å) and 4 Ta at 2.78 to 2.80 Å", "W3": "4 Ta (1 at 2.76 and 3 at 2.78 Å), 1 Mo at 2.76 Å and 9 W (3 at 2.76 to 2.79 and 6 at 3.15 to 3.22 Å)", "W4": "8 W at 2.74 to 2.79 Å, 2 Mo at 3.20 Å and 4 Ta (3 at 3.20 and 1 at 3.21 Å)", "W6": "7 W (1 at 2.75 and 6 at 3.20 to 3.26 Å) and 7 Ta at 2.76 to 2.80 Å", "Mo": "10 W (8 at 2.73 to 2.76 and 2 at 3.20 Å), 2 Mo at 3.19 Å and 2 Ta at 3.20 and 3.21 Å"}, "lowest_mixture_of_other_formulas": [{"formula": "TaW2", "space_group": "I4/mmm", "share_of_atoms": 0.467, "formation_energy_eV_per_atom": -0.119, "structure_is_from": "OQMD"}, {"formula": "TaW5", "space_group": "Cmmm", "share_of_atoms": 0.267, "formation_energy_eV_per_atom": -0.076, "structure_is_from": "Alexandria"}, {"formula": "Ta3W2Mo3", "space_group": "Immm", "share_of_atoms": 0.267, "formation_energy_eV_per_atom": -0.181, "structure_is_by_analogy": true}], "energy_above_that_mixture_meV_per_atom": 25}, "notes_on_the_results": {"notes": ["The relaxed crystal is itself among the listed phases, one from Alexandria.", "No lower state came from starting with parallel spins."]}, "run_times": {"relaxation_and_ground_state": ["The learned potential PET-MAD, first guess at the structure, which DFT may not use (20 atoms): 10 s on 4 vCPUs (AMD EPYC).", "r²SCAN single point (20 atoms, 32 k-points, spin-polarised): 30 s on 4 vCPUs (AMD EPYC).", "r²SCAN single point, 4 runs (20 atoms): from 11 s (96 k-points, light settings) to 21 s (280 k-points) on 16 vCPUs (AMD EPYC), summing to 64 s.", "r²SCAN relaxation, 2 runs (20 atoms): 22 s (120 k-points, 6 steps) and 66 s (280 k-points, 5 steps) on 16 vCPUs.", "r²SCAN single point with band energies (20 atoms, 140 k-points, bands at 213 k-points): 38 s on 16 vCPUs (AMD EPYC).", "r²SCAN single point with density of states (20 atoms, 72 k-points, 576-point k-mesh for the density of states): 43 s on 16 vCPUs (Intel Xeon).", "r²SCAN+SOC single point with density of states (20 atoms, 72 k-points, 576-point k-mesh for the density of states): 2.0 min on 16 vCPUs (AMD EPYC).", "Together these used 97 vCPU-minutes."]}}